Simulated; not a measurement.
{"step": "WOI* → WO* + I*", "face": "tetragonal WSi₂(112)", "about": "Part of a network of reactions for the thermal atomic layer deposition of WSi2 on itself. The slab was cut from the crystal at rev-vdW-DF2's lattice (a = 3.226, c = 7.858 Å), and is 8.4 Å thick, with its lowest 57% of atoms held and Si outermost. In rev-vdW-DF2 it had the lowest surface energy of 19 endings of 9 low-index faces that aren't polar, each in its smallest cell, at chemical potentials midway between those of the film's equilibria with its two neighbouring solids. In rev-vdW-DF2's tests of this slab with Cl, CO and an adatom, a finer k-mesh than the energies' moved an energy of adsorption by up to 0.005 eV (0.3%), a wider cell (where the site was the same) by 0.04 eV (2.4%), and more held layers by 0.09 eV (5.5%), where the percentages are of those energies' mean size. Its outer atoms shift off their symmetric places, in patterns that lie within 0.02 eV a cell of one another. The film is taken to be this form of the crystal, though it may grow in another, or be amorphous.", "method": "Plane-wave PAW DFT in our DFT code. rev-vdW-DF2 made the structures and vibrations, from starts that learned potentials proposed, and r²SCAN+rVV10, optB88-vdW and RPBE are single points on those structures. optB88-vdW is close kin to rev-vdW-DF2, so their agreement shows little, and RPBE has no dispersion, so it binds large fragments too weakly. A star marks what is adsorbed. Each fragment is alone in its cell on a clean face, where a film that grows is crowded and rough. Energies are electronic, with no zero-point energy unless they say so. The slab is W24Si60, with its lowest 48 atoms held, in a cell of 1.24 nm² by 25 Å, with a dipole correction. Its k-mesh is 2×2 shifted for structures and 3×3 for energies, which are extrapolated from a Gaussian smearing of 0.2 eV. Each energy had a search for lower electronic states. rev-vdW-DF2's also tested for a magnet, and the other methods have spin only where it found one. Wavenumbers are with the slab held still, so by the reduced mass the stretch of a bond to one of its atoms is too low, by up to about half where that atom is much the lighter. Reactants and products are each at their lowest found, and apart, from runs that aren't among those timed here. Atoms count as bonded within 1.22 times the sum of their covalent radii plus 0.1 Å, and hollows of different stacking aren't told apart.", "search": "The learned potential PET-MAD began 18 scans and 40 guesses with the bonds half made, and refined the lowest, which it also tried at 24 other places. Another learned potential climbed from 32 copies of the lowest tops. DFT tried 2 of the lowest paths, and a lower one may exist. Moves between sites and conformers are taken to be faster than the step. One calculator jumped between all these structures, which is the likely cause of any warning on its trajectory's energy.", "known_errors": ["Against 15 barriers of small molecules on Ru, Rh, Ir and NiAl, derived from measurements (three are those of functionals that match molecular beams, one of them RPBE), the mean absolute error was 0.41 eV (46% of the mean size) in rev-vdW-DF2, 0.50 (55%) in r²SCAN+rVV10, 0.35 (39%) in optB88-vdW and 0.16 (18%) in RPBE. On average rev-vdW-DF2 put the 7 from the gas 0.56 eV (77%) too low, the 5 splittings on the surface 0.29 eV (31%) too low and the 3 recombinations 0.28 eV (22%) too high. In rev-vdW-DF2, 29 differences between them of over 0.2 eV (0.87 on average) were 58% off, and 86% had the right sign. So rev-vdW-DF2 missed our pass mark (0.2 eV and 25%, with differences under 50% off and 85% right in sign). RPBE met it. Trends between faces are barely tested. No measured case had a halogen, a precursor or a large ligand, or was on Mo or a silicide.", "In all 26 whole reactions that were checked against tabulated enthalpies (of metal halides, carbonyls and RuO₄), all four methods put the way from the gaseous precursor to the film too far uphill, by a mean 1.6 to 1.9 eV a molecule (47% to 57% of the mean size). Their spread doesn't show this error, and how it's shared among the steps is unknown.", "A random 162 steps were searched again on PET-MAD alone, about three times as hard and from another seed. In rev-vdW-DF2 its top was over 0.1 eV lower (about 14% of a typical barrier) in 24, and that much higher in 11. Only 10 of the lower ones were converged saddles that lead to the products, and those were at most 0.5 eV lower.", "As a test of the program alone, VASP made r²SCAN+rVV10 single points on the same structures for 1099 steps of smaller fragments without spin. Its barriers differed from our DFT code's by a mean 0.004 eV (0.6% of their mean size), and by at most 0.03."], "outcome": "The top is a saddle that was converged on DFT's forces, with a negative curvature along its mode. DFT relaxations from its two sides gave the structures before and after it. Those could stop at 0.05 eV/Å, so either may be a shelf and no true minimum.", "top_above_the_reactants_eV": {"rev-vdW-DF2": 0.56, "r²SCAN+rVV10": 0.65, "optB88-vdW": 0.58, "RPBE": 0.56, "range": "0.09 eV, 15% of their mean size (0.09 eV without RPBE)"}, "reaction_energy_eV": {"rev-vdW-DF2": 0.16, "r²SCAN+rVV10": 0.28, "optB88-vdW": 0.17, "RPBE": -0.11, "range": "0.39 eV, 217% of their mean size (0.12 eV without RPBE)", "signs": "differ, but only by RPBE's"}, "rates": {"about": "By transition-state theory, at kT/h over the highest in free energy of the top and the two sides, with no tunnelling, diffusion or count of equivalent paths. Where two fragments meet, a constant is per site, and is to be multiplied by both coverages. The adsorbate's atoms vibrate harmonically on a rigid slab, with imaginary modes and those under 50 cm⁻¹ raised to that, which understates the entropy of what is loosely bound.", "°C": [200, 300, 400], "forward": {"rev-vdW-DF2_zero_point_change_to_the_top_eV": -0.01, "rev-vdW-DF2_prefactor_over_the_top_at_300_°C_per_s": "1.6e+12", "log10_rate_constant_per_s": {"rev-vdW-DF2": [6.3, 7.4, 8.1], "r²SCAN+rVV10": [5.3, 6.5, 7.4], "optB88-vdW": [6.1, 7.2, 8.0], "RPBE": [6.3, 7.3, 8.1], "range": [1.0, 0.9, 0.7], "range_without_RPBE": [1.0, 0.9, 0.7]}}, "backward": {"rev-vdW-DF2_zero_point_change_to_the_top_eV": 0.0, "rev-vdW-DF2_prefactor_over_the_top_at_300_°C_per_s": "5.2e+11", "log10_rate_constant_per_s": {"rev-vdW-DF2": [7.5, 8.2, 8.7], "r²SCAN+rVV10": [7.7, 8.4, 8.9], "optB88-vdW": [7.3, 8.1, 8.6], "RPBE": [4.6, 5.8, 6.7], "range": [3.1, 2.6, 2.2], "range_without_RPBE": [0.4, 0.3, 0.3]}}}, "in_rev-vdW-DF2": {"apart": {"WOI*": "W to 5 Si and 2 W; O to 1 Si", "WO*": "W to 5 Si and 2 W", "I*": "I to 1 Si"}, "along_the_path": {"before": {"eV_against_the_top_on_the_structures_mesh": -0.53, "parting_W1–I2_Å": 2.67, "bonded": "W to 5 Si and 2 W; O to 1 Si"}, "top": {"eV_against_the_top_on_the_structures_mesh": 0.0, "parting_W1–I2_Å": 3.43, "bonded": "W to 5 Si and 2 W; I to 1 Si; O to 1 Si"}, "after": {"eV_against_the_top_on_the_structures_mesh": -0.06, "parting_W1–I2_Å": 4.45, "bonded": "W to 5 Si and 2 W; I to 1 Si; O to 1 Si"}}, "at_the_top": {"bonds_to_the_slab_Å": {"W1–Si(s)": [2.51, 2.52, 2.57, 2.58, 2.58], "W1–W(s)": [2.97, 3.38], "I2–Si(s)": [2.67], "O3–Si(s)": [1.69]}, "own_bonds_Å": {"W1–O3": 1.97}, "bader_charge_e": -1.13, "bader_charges_e": {"W1": 0.59, "I2": -0.38, "O3": -1.34}, "work_function_eV": {"clean": 4.63, "with_it": 4.88}, "d_band_centre_of_the_bonded_atoms_when_clean_eV": -0.31, "largest_move_of_a_slab_atom_Å": 0.47, "wavenumbers_cm-1": "24i 36 104 108 133 149 235 462 626", "structure_Å": "W1 0.00 0.00 0.66; I2 1.09 2.66 2.53; O3 -1.65 0.53 1.59; Si(s) 0.18 -0.21 -1.83; W(s) -0.59 2.21 -1.24; W(s) 2.66 -0.97 -1.19; Si(s) 1.80 1.37 -0.45; Si(s) -1.47 -1.75 -0.52; Si(s) -2.38 0.81 0.09; Si(s) 0.90 -2.33 0.08; Si(s) 1.23 3.71 0.08"}}, "doubts": ["Some of these results are doubtful; see the notes after them."], "notes_on_the_results": {"doubts": ["The top moves distant atoms of the slab by up to 0.47 Å, so its energy may include a change of the face itself."]}, "run_times": ["a search for a fragment's poses with the learned potential PET-MAD (87 atoms): 437 s on 16 vCPUs (AMD EPYC).", "a search for a step's saddles with the learned potential PET-MAD (87 atoms): 1,354 s on 16 vCPUs (Intel Xeon).", "rev-vdW-DF2 search for a saddle and its ends in our DFT code, with the learned potential PET-MAD choosing the steps (87 atoms): 1,641 s on 16 vCPUs (Intel Xeon).", "rev-vdW-DF2 relaxation of a slab in our DFT code (84 atoms): 26 s on 16 vCPUs (AMD EPYC).", "rev-vdW-DF2 single point on a slab in our DFT code, with a search for lower electronic states, 3 runs (84 to 87 atoms): 16 to 256 s each on 16 vCPUs (AMD EPYC).", "r²SCAN+rVV10 single point on a slab in our DFT code, with a search for lower electronic states, 2 runs (84 to 87 atoms): 82 to 191 s each on 16 vCPUs (AMD EPYC).", "optB88-vdW single point on a slab in our DFT code, with a search for lower electronic states, 2 runs (84 to 87 atoms): 29 to 32 s each on 16 vCPUs (AMD EPYC).", "RPBE single point on a slab in our DFT code, with a search for lower electronic states, 2 runs (84 to 87 atoms): 19 to 51 s each on 16 vCPUs (AMD EPYC).", "searches for saddles and their ends with a learned potential, and not DFT (87 atoms): 9 s on one shared H100.", "rev-vdW-DF2 force constants of an adsorbate by finite differences in our DFT code (87 atoms): 154 s on 16 vCPUs (AMD EPYC)."]}